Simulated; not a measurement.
{"formula": "La2GdO3", "space_group": "P-3m1", "property": "relaxed structure and formation energy", "method": {"name": "r²SCAN", "program": "dft", "known_error": "On oxides and halides in our tests, it missed measured formation enthalpies by 0.07 eV per atom and volumes by 1% on average. Its competing phases and elements may have used one too. Put on one zero, their energies agreed within 0.13 meV per atom in nine of ten, but about one magnetic run in fifty ended in another state."}, "notes": ["A learned potential took the relaxation's first steps, and DFT finished it. No distortion of lower symmetry was looked for, except any that an order of spins or orbitals brings, so the crystal may be unstable against one.", "The hull is built from a list of measured and predicted phases of these elements, in the same method. Most of those were relaxed by a learned potential and then loosely by DFT, which in a few left the potential's cell as it was.", "The states at the Fermi level are averaged over about 0.1 eV.", "A label such as O1 counts that element's sites, in the structure's order.", "The formation energy is relative to double hcp La, ferromagnetic hcp Gd and O₂ molecules.", "Our list of phases has no other structure of this formula, so none was compared.", "Without a U, r²SCAN can turn an insulating oxide or halide with moments into a metal.", "r²SCAN can choose the wrong magnetic order in a metal."], "caution": "Some of these results are doubtful; see the notes after them.", "values": {"formation_energy_eV_per_atom": -3.044, "energy_above_hull_meV_per_atom": 41, "cohesive_energy_eV_per_atom": 6.44, "band_gap_eV": 0.0, "states_at_fermi_level_per_eV_per_atom": 0.48, "unenhanced_sommerfeld_coefficient_mJ_per_K2_per_mol_of_atoms": 1.13, "density_g_per_cm3": 8.25, "volume_Å3_per_atom": 16.21, "magnetic_order": "antiferromagnetic", "kind_of_order_is_decided_in_this_method": true, "net_moment_μB_per_formula_unit": 0.0, "dimensions_of_bonding": 3, "is_polar": false, "nearest_neighbours_Å": {"Gd–O": 2.4, "La–O": 2.54}, "neighbours": {"La": "6 O (3 at 2.54 and 3 at 2.67 Å) [LaO₆ octahedron, angles 84 to 94°]", "Gd": "6 O at 2.40 Å [GdO₆ octahedron, angles 84 to 96°]", "O1": "6 La at 2.54 Å", "O2": "3 Gd at 2.40 Å and 3 La at 2.67 Å"}, "shortest_distances_of_other_pairs_Å": {"La–La": 3.55, "Gd–Gd": 3.55, "La–Gd": 3.59}, "lowest_mixture_of_other_formulas": [{"formula": "Gd2O3", "space_group": "Ia-3", "share_of_atoms": 0.417, "formation_energy_eV_per_atom": -3.722, "structure_is_from": "the Materials Project"}, {"formula": "La2O3", "space_group": "P-3m1", "share_of_atoms": 0.417, "formation_energy_eV_per_atom": -3.683, "structure_is_from": "the Materials Project"}, {"formula": "La", "share_of_atoms": 0.167}], "energy_above_that_mixture_meV_per_atom": 41}, "structure": {"cell": {"a": 3.553, "c": 8.895}, "sites": [["La", "2d", "1/3", "2/3", 0.3307], ["Gd", "1a", 0, 0, 0], ["O", "1b", 0, 0, 0.5], ["O", "2d", "1/3", "2/3", 0.861]], "relaxed_in": "r²SCAN", "before_relaxation": {"source": "a calculated one from the Open Quantum Materials Database", "space_group": "P-3m1", "cell": {"a": 3.544, "c": 8.816}, "sites": [["La", "2d", "1/3", "2/3", 0.3312], ["Gd", "1a", 0, 0, 0], ["O", "1b", 0, 0, 0.5], ["O", "2d", "1/3", "2/3", 0.8605]]}}, "notes_on_the_results": {"notes": ["A non-collinear magnetic order, of which none was calculated, is likely to be lower."]}, "run_times": {"relaxation_and_ground_state": ["The learned potential PET-OMat, first guess at the structure, which DFT may not use (6 atoms): 8 s on 4 vCPUs (Intel Xeon).", "r²SCAN single point, 13 runs (spin-polarised): from 6 s (6 atoms, 144 k-points) to 58 s (6 atoms, 1,125 k-points) on 4 vCPUs, summing to 4.7 min.", "r²SCAN single point, 6 runs (spin-polarised): from 5 s (12 atoms, 128 k-points, light settings) to 21 s (12 atoms, 576 k-points) on 16 vCPUs, summing to 64 s.", "r²SCAN relaxation (6 atoms, 540 k-points, spin-polarised, 5 steps): 15 s on 4 vCPUs (AMD EPYC 9R45).", "r²SCAN relaxation (6 atoms, 1,125 k-points, spin-polarised, 4 steps): 9 s on 16 vCPUs (AMD EPYC).", "r²SCAN relaxation, 2 runs (12 atoms, spin-polarised, 4 steps): 4 s (576 k-points) and 4 s (192 k-points) on one H100 GPU.", "r²SCAN single point with band energies (12 atoms, 576 k-points, bands at 323 k-points, spin-polarised): 68 s on 16 vCPUs (AMD EPYC).", "Together these used 58 vCPU-minutes and 9 s of an H100."]}}